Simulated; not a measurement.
{"what": "Decomposition of HiPr-amd in the gas", "formula": "C8H18N2", "abbreviations": {"HiPr-amd": "N,N'-diisopropylacetamidine, C8H18N2"}, "about": "The first step by which one uncharged molecule falls into two, in the gas, which competes with atomic layer deposition. Routes of several steps, chains of radicals, reactions between molecules and those on surfaces weren't searched, and any of them can be far faster. The molecule is a precursor, a co-reactant or a possible by-product of a cycle that deposits a conductor, and may never have been made. Formulas show which atoms are joined, and no multiple bonds.", "method": {"program": "Our DFT code, in Gaussian basis sets, with all electrons and scalar relativity (X2C), but for the values that are marked as in plane waves.", "search": "The learned potential OrbMol-v2 searched each species' shapes, conformers and spins. It also ranked the breaking of every bond outside a ring, and the usual eliminations, in which an atom or group moves through a ring of up to six to another that then leaves. It sought the saddles of up to six with low products. DFT followed the loss of each ligand from a metal, and what the potential found likeliest of the rest. Retro-ene steps, those that break two bonds of a ring, and most within one alkyl group weren't searched.", "structures": "The lowest few forms of each low spin, and the saddles, were relaxed in PBE0-D3(BJ), which also gave the harmonic vibrations. That used x2c-TZVPPall on C and H, and the energies' basis on other atoms.", "energies": "Single points on those structures, each with a search for lower electronic states, in x2c-TZVPPall (quadruple zeta from K on) with added diffuse functions, and with no counterpoise correction. Open shells are unrestricted, and so is a singlet where that lowers it. Each species has the spin that is lowest in ωB97M-V, which is the main method, and a saddle has the molecule's. ωB97M(2) is a double hybrid, which can fail badly for a partly filled d shell.", "CCSD(T)": "On restricted Hartree–Fock orbitals, in x2c-TZVPPall, plus MP2's change on going to x2c-QZVPPall with added diffuse functions. Hf to Hg instead have cc-pwCVTZ-PP and cc-pwCVQZ-PP, with core potentials. The valence is correlated, with any shells just under it. It isn't extrapolated to a complete basis.", "ωB97M-V in PySCF": "A repeat in a second code, PySCF, on the same structures, in def2-TZVPPD, which has core potentials beyond Kr and otherwise no relativity.", "plane_waves": "Four functionals that are used on metals' surfaces are shown for comparison, and enter no rate. They are PAW single points on the same structures and spins, with 10 Å or more between periodic images, and cutoffs centred on 510 or 570 eV. RPBE has no dispersion, and optB88-vdW is close kin to rev-vdW-DF2, so their agreement shows little.", "thermal_terms": "An ideal gas of rigid rotors with unscaled harmonic vibrations, in one conformer. The entropy of modes under about 100 cm⁻¹ is damped by Grimme's formula. All the methods share these terms, and the spin–orbit shift.", "charges_and_bond_orders": "Intrinsic charges come from our DFT code's own form of intrinsic atomic orbitals, and bond orders are Wiberg–Mayer indices in similar orbitals.", "rates": "A channel with a saddle has transition-state theory's rate, with no tunnelling. One without is a rough ceiling, as no path was calculated: the equilibrium constant, times the rate at which its products would rejoin at every collision of hard spheres 5 Å across. That ceiling and kT/h cap every channel. A barrier to rejoining, a change of spin or the need to line up can make the real rate lower by powers of ten. Each is then slowed to 100 Pa of N2 by Lindemann and Hinshelwood's formula, with strong collisions and harmonic states. They're forward rates alone, and an error of 10 kJ/mol changes one 8-fold at 300 °C. The shared entropies' error can be tenfold too, and isn't in the spread."}, "check_against_measurements": "On 36 measured main-group bond enthalpies (nearly all to H, halogens or alkyls, and none of them to Ga or In), ωB97M-V is off by a mean of 10 kJ/mol (3.1%), and passes the marks that were set beforehand. A check on 9 measured activation energies (of β-hydride elimination from alkyls of B, Al and Ga, and of the decay of SiH4, Si2H6 and GeH4) missed its marks, as only 5 gave a saddle in PBE0. With ωB97M-V added for such saddles, 9 of the same cases give one, and ωB97M-V is off by a mean of 10 kJ/mol (6.3%), and most on Si2H6, whose saddle lies under its products. Its changes between like molecules are 83% off, and too few are clear for a verdict. Those had too few cases like this molecule's fastest channel to check it. Against 5 measured rates of silanes' and aluminium alkyls' eliminations at high pressure, the rates were off by a mean factor of 18.1 in ωB97M-V, 19.8 in PBE0-D3(BJ) and 86.0 in r²SCAN-D4. As free-energy barriers, in ωB97M-V, 8 differences between them of over 0.2 eV (0.68 on average) were 29% off, and 100% had the right sign. So ωB97M-V missed our pass mark (tenfold, with differences under 50% off and 85% right in sign). No transition metal's rate was checked, nor the slowing at low pressure.", "searched": {"starts_of_the_molecule": 32, "channels_ranked_by_the_learned_potential": 17, "saddles_sought": 4, "saddles_that_it_found": 4}, "doubts": ["A molecule with a ring or a multiple bond often falls apart fastest by a shift of hydrogen, a retro-ene step or its ring's opening, which the total lacks."], "channels": [{"reaction": "HiPr-amd → CH3CH(CH3)NHC(CH3)N + CH3CHCH3", "how": "a covalent bond breaks", "products_less_the_molecule": {"enthalpy_at_298_K_kJ_per_mol": {"ωB97M-V": 321.8, "PBE0-D3(BJ)": 308.4, "r²SCAN-D4": 285.9, "ωB97M(2)": 331.1, "CCSD(T)": 323.8, "ωB97M-V in PySCF": 322.2}, "agreement": "They agree on its sign, and span 45 kJ/mol, or 14% of ωB97M-V's.", "the_same_in_plane_waves": {"rev-vdW-DF2": 315.5, "r²SCAN+rVV10": 288.0, "optB88-vdW": 307.5, "RPBE": 260.0}, "PBE0-D3(BJ)_entropy_at_298_K_and_1_bar_J_per_mol_K": 206}, "ceiling_on_the_forward_rate_at_300_°C": {"log10_per_s_in_100_Pa_of_N2": {"ωB97M-V": -8.6, "PBE0-D3(BJ)": -7.4, "r²SCAN-D4": -5.3, "ωB97M(2)": -9.4, "CCSD(T)": -8.8}, "in_ωB97M-V": {"at_high_pressure": {"log10_per_s": -8.6, "Arrhenius_energy_kJ_per_mol": 322, "log10_of_the_prefactor_per_s": 20.8}, "log10_of_the_share_of_10_Pa_of_this_reactant_that_this_step_alone_would_split_at_equilibrium": -7.2}}}, {"reaction": "HiPr-amd → CH3CH(CH3)NHC(CH3)NCHCH3 + CH3", "how": "a covalent bond breaks", "products_less_the_molecule": {"enthalpy_at_298_K_kJ_per_mol": {"ωB97M-V": 315.5, "PBE0-D3(BJ)": 298.0, "r²SCAN-D4": 272.6, "ωB97M(2)": 324.9, "CCSD(T)": 318.6, "ωB97M-V in PySCF": 316.0}, "agreement": "They agree on its sign, and span 52 kJ/mol, or 17% of ωB97M-V's.", "the_same_in_plane_waves": {"rev-vdW-DF2": 294.5, "r²SCAN+rVV10": 274.7, "optB88-vdW": 288.8, "RPBE": 255.6}, "PBE0-D3(BJ)_entropy_at_298_K_and_1_bar_J_per_mol_K": 176}, "ceiling_on_the_forward_rate_at_300_°C": {"log10_per_s_in_100_Pa_of_N2": {"ωB97M-V": -9.4, "PBE0-D3(BJ)": -7.8, "r²SCAN-D4": -5.5, "ωB97M(2)": -10.3, "CCSD(T)": -9.7}, "in_ωB97M-V": {"at_high_pressure": {"log10_per_s": -9.4, "Arrhenius_energy_kJ_per_mol": 317, "log10_of_the_prefactor_per_s": 19.4}, "log10_of_the_share_of_10_Pa_of_this_reactant_that_this_step_alone_would_split_at_equilibrium": -7.7}}}, {"reaction": "HiPr-amd → CH3CH(CH3)NC(CH3)NC(CH3)CH3 + H2", "how": "H moves from C to H through a ring of 6 atoms, and the bond between that H and N breaks", "products_less_the_molecule": {"enthalpy_at_298_K_kJ_per_mol": {"ωB97M-V": 104.4, "PBE0-D3(BJ)": 113.3, "r²SCAN-D4": 98.9, "ωB97M(2)": 102.6, "CCSD(T)": 97.3, "ωB97M-V in PySCF": 104.8}, "agreement": "They agree on its sign, and span 16 kJ/mol, or 15% of ωB97M-V's.", "the_same_in_plane_waves": {"rev-vdW-DF2": 85.3, "r²SCAN+rVV10": 99.6, "optB88-vdW": 80.3, "RPBE": 72.1}, "PBE0-D3(BJ)_entropy_at_298_K_and_1_bar_J_per_mol_K": 126}, "saddle": {"notes": "It's the lowest of 24 tries with the learned potential, refined in PBE0-D3(BJ). Only the potential's own saddle, which lies close by, was followed downhill to both sides.", "over_the_molecule": {"enthalpy_at_298_K_kJ_per_mol": {"ωB97M-V": 229.0, "PBE0-D3(BJ)": 213.0, "r²SCAN-D4": 194.5, "ωB97M(2)": 228.5, "CCSD(T)": 226.7, "ωB97M-V in PySCF": 229.2}, "agreement": "They agree on its sign, and span 35 kJ/mol, or 15% of ωB97M-V's.", "the_same_in_plane_waves": {"rev-vdW-DF2": 181.9, "r²SCAN+rVV10": 195.2, "optB88-vdW": 183.1, "RPBE": 190.5}, "PBE0-D3(BJ)_entropy_at_298_K_and_1_bar_J_per_mol_K": -13}, "in_PBE0-D3(BJ)": {"imaginary_wavenumber_cm⁻¹": 1040, "breaking": [{"bond": "C–H", "length_Å": 1.759, "PBE0_order": 0.22}, {"bond": "N–H", "length_Å": 1.475, "PBE0_order": 0.3}], "forming": [{"bond": "H–H", "length_Å": 0.9, "PBE0_order": 0.58}], "atoms_Å": "C 0.000 0.000 0.000; H 0.399 0.791 0.631; H -0.550 0.438 -0.834; H -0.707 -0.584 0.595; C 1.133 -0.861 -0.473; N 2.262 -0.781 0.249; C 3.370 -1.374 -0.130; H 2.770 -2.984 -0.506; C 3.966 -1.162 -1.498; H 4.546 -0.235 -1.459; H 4.646 -1.970 -1.765; H 3.197 -1.066 -2.259; C 4.349 -1.718 0.952; H 4.983 -0.846 1.141; H 4.999 -2.540 0.652; H 3.829 -1.970 1.873; N 1.035 -1.752 -1.416; H 2.050 -2.731 -0.982; C -0.238 -2.113 -2.004; H -1.069 -1.844 -1.340; C -0.275 -3.617 -2.219; H -0.164 -4.149 -1.272; H -1.218 -3.919 -2.677; H 0.541 -3.924 -2.877; C -0.417 -1.371 -3.322; H 0.391 -1.631 -4.010; H -0.397 -0.290 -3.173; H -1.368 -1.635 -3.790"}}, "forward_rate_at_300_°C": {"log10_per_s_in_100_Pa_of_N2": {"ωB97M-V": -8.3, "PBE0-D3(BJ)": -6.9, "r²SCAN-D4": -5.2, "ωB97M(2)": -8.3, "CCSD(T)": -8.1}, "in_ωB97M-V": {"at_high_pressure": {"log10_per_s": -8.3, "Arrhenius_energy_kJ_per_mol": 236, "log10_of_the_prefactor_per_s": 13.2}, "log10_of_the_share_of_10_Pa_of_this_reactant_that_this_step_alone_would_split_at_equilibrium": 0.0}}}, {"reaction": "HiPr-amd → CH3CH(CH3)NHC(CH3)NH + CH3CHCH2", "how": "H moves from C to N through a ring of 4 atoms, and the bond between that N and C breaks", "products_less_the_molecule": {"enthalpy_at_298_K_kJ_per_mol": {"ωB97M-V": 72.6, "PBE0-D3(BJ)": 82.9, "r²SCAN-D4": 75.8, "ωB97M(2)": 76.5, "CCSD(T)": 72.4, "ωB97M-V in PySCF": 73.6}, "agreement": "They agree on its sign, and span 10 kJ/mol, or 14% of ωB97M-V's.", "the_same_in_plane_waves": {"rev-vdW-DF2": 72.9, "r²SCAN+rVV10": 78.8, "optB88-vdW": 71.0, "RPBE": 34.8}, "PBE0-D3(BJ)_entropy_at_298_K_and_1_bar_J_per_mol_K": 182}, "saddle": {"notes": "It's the lowest of 40 tries with the learned potential, refined in PBE0-D3(BJ). Only the potential's own saddle, which lies close by, was followed downhill to both sides.", "over_the_molecule": {"enthalpy_at_298_K_kJ_per_mol": {"ωB97M-V": 271.7, "PBE0-D3(BJ)": 256.1, "r²SCAN-D4": 248.4, "ωB97M(2)": 273.7, "CCSD(T)": 272.2, "ωB97M-V in PySCF": 272.4}, "agreement": "They agree on its sign, and span 25 kJ/mol, or 9% of ωB97M-V's.", "the_same_in_plane_waves": {"rev-vdW-DF2": 234.2, "r²SCAN+rVV10": 247.8, "optB88-vdW": 239.8, "RPBE": 238.0}, "PBE0-D3(BJ)_entropy_at_298_K_and_1_bar_J_per_mol_K": -6}, "in_PBE0-D3(BJ)": {"imaginary_wavenumber_cm⁻¹": 851, "breaking": [{"bond": "C–H", "length_Å": 1.767, "PBE0_order": 0.25}, {"bond": "C–N", "length_Å": 1.518, "PBE0_order": 0.87}], "forming": [{"bond": "N–H", "length_Å": 1.115, "PBE0_order": 0.62}], "atoms_Å": "C 0.000 0.000 0.000; H 0.183 0.925 0.547; H 0.957 -0.335 -0.406; H -0.673 0.217 -0.830; C -0.564 -1.050 0.897; N 0.045 -1.448 1.973; C 1.529 -1.312 2.264; H 1.993 -0.769 1.434; C 1.704 -0.532 3.548; H 1.238 -1.074 4.374; H 2.767 -0.427 3.771; H 1.258 0.463 3.492; C 1.858 -2.764 2.360; H 0.109 -2.515 2.293; H 2.446 -3.053 3.229; H 2.239 -3.200 1.437; N -1.745 -1.591 0.539; H -2.143 -1.293 -0.333; C -2.406 -2.673 1.247; H -2.251 -2.486 2.314; C -1.808 -4.029 0.896; H -0.743 -4.067 1.133; H -2.308 -4.817 1.463; H -1.938 -4.238 -0.169; C -3.892 -2.611 0.946; H -4.076 -2.757 -0.123; H -4.319 -1.653 1.245; H -4.418 -3.403 1.478"}}, "forward_rate_at_300_°C": {"log10_per_s_in_100_Pa_of_N2": {"ωB97M-V": -12.0, "PBE0-D3(BJ)": -10.5, "r²SCAN-D4": -9.8, "ωB97M(2)": -12.1, "CCSD(T)": -12.0}, "in_ωB97M-V": {"at_high_pressure": {"log10_per_s": -12.0, "Arrhenius_energy_kJ_per_mol": 277, "log10_of_the_prefactor_per_s": 13.3}, "log10_of_the_share_of_10_Pa_of_this_reactant_that_this_step_alone_would_split_at_equilibrium": 0.0}}}], "these_channels_together": {"conditions": "10 Pa of the vapour in 100 Pa of N2. In ωB97M-V at 300 °C the fastest is HiPr-amd → CH3CH(CH3)NC(CH3)NC(CH3)CH3 + H2, which has the rate of its saddle. It's for single molecules, with no oligomer counted.", "fastest_of_them_at_300_°C": "the same in every method", "log10_of_the_forward_rate_per_s": {"100 °C": {"ωB97M-V": -19.8, "PBE0-D3(BJ)": -17.6, "r²SCAN-D4": -15.0, "ωB97M(2)": -19.7, "CCSD(T)": -19.5}, "200 °C": {"ωB97M-V": -12.9, "PBE0-D3(BJ)": -11.1, "r²SCAN-D4": -9.1, "ωB97M(2)": -12.8, "CCSD(T)": -12.6}, "300 °C": {"ωB97M-V": -8.1, "PBE0-D3(BJ)": -6.7, "r²SCAN-D4": -4.8, "ωB97M(2)": -8.3, "CCSD(T)": -8.0}, "400 °C": {"ωB97M-V": -4.1, "PBE0-D3(BJ)": -3.0, "r²SCAN-D4": -1.3, "ωB97M(2)": -4.7, "CCSD(T)": -4.2}}, "spread_across_methods_in_powers_of_ten": {"100 °C": 4.8, "200 °C": 3.8, "300 °C": 3.4, "400 °C": 3.4}, "°C_at_which_the_forward_rate_reaches_0.01_per_s": {"ωB97M-V": 465, "PBE0-D3(BJ)": 430, "r²SCAN-D4": 375, "ωB97M(2)": 485, "CCSD(T)": 470}, "°C_at_which_HiPr-amd → CH3CH(CH3)NC(CH3)NC(CH3)CH3 + H2_alone_would_split_1%_of_10_Pa_of_its_reactant_at_equilibrium": {"ωB97M-V": 100, "PBE0-D3(BJ)": 130, "r²SCAN-D4": 80, "ωB97M(2)": 95, "CCSD(T)": 75}}, "species": [{"species": "HiPr-amd", "spin_in_ωB97M-V": "singlet", "in_PBE0-D3(BJ)": {"bond_lengths_Å": {"C–H": [1.09, 1.1], "C–C": [1.51, 1.52], "C–N": [1.27, 1.37, 1.44, 1.45], "N–H": [1.0]}, "dipole_moment_D": 2.3, "highest_filled_level_eV": -6.11, "orbital_gap_eV": 5.83, "zero_point_energy_kJ_per_mol": 669.3, "entropy_at_298_K_J_per_mol_K": 468, "atoms_Å": "C 0.000 0.000 0.000; H 0.179 0.981 0.442; H 0.962 -0.398 -0.322; H -0.626 0.140 -0.881; C -0.652 -0.920 1.001; N -0.137 -1.337 2.089; C 1.188 -0.924 2.482; H 1.552 -0.069 1.894; C 1.157 -0.497 3.942; H 0.810 -1.326 4.563; H 2.150 -0.196 4.284; H 0.472 0.340 4.085; C 2.158 -2.080 2.277; H 1.823 -2.950 2.847; H 3.165 -1.814 2.607; H 2.205 -2.369 1.225; N -1.928 -1.284 0.675; H -2.229 -1.113 -0.267; C -2.686 -2.246 1.447; H -2.496 -2.004 2.495; C -2.218 -3.673 1.198; H -1.152 -3.757 1.411; H -2.754 -4.374 1.841; H -2.396 -3.961 0.159; C -4.162 -2.072 1.143; H -4.369 -2.273 0.087; H -4.494 -1.058 1.370; H -4.759 -2.771 1.730"}}, {"species": "CH3", "spin_in_ωB97M-V": "doublet", "in_PBE0-D3(BJ)": {"bond_lengths_Å": {"C–H": [1.08]}, "atoms_Å": "C 0.000 0.000 0.000; H 0.208 0.568 0.894; H -0.318 -1.029 0.076; H 0.110 0.460 -0.970"}}, {"species": "CH3CH(CH3)NHC(CH3)NCHCH3", "spin_in_ωB97M-V": "doublet", "in_PBE0-D3(BJ)": {"bond_lengths_Å": {"C–H": [1.09, 1.1], "C–C": [1.48, 1.49, 1.52], "C–N": [1.31, 1.33, 1.37, 1.45], "N–H": [1.0]}, "atoms_Å": "C 0.000 0.000 0.000; H 0.885 0.325 0.559; H -0.593 0.903 -0.189; H -0.584 -0.665 0.636; C 0.367 -0.695 -1.259; H 0.989 -0.160 -1.978; N -0.065 -1.927 -1.492; C 0.220 -2.569 -2.598; C 1.024 -2.008 -3.724; H 2.036 -1.758 -3.392; H 0.573 -1.084 -4.098; H 1.106 -2.710 -4.553; N -0.196 -3.865 -2.731; H -0.163 -4.252 -3.659; C -1.112 -4.498 -1.804; H -0.771 -4.217 -0.805; C -2.539 -3.994 -1.978; H -3.199 -4.438 -1.230; H -2.570 -2.911 -1.865; H -2.922 -4.258 -2.968; C -1.018 -6.003 -1.968; H 0.000 -6.354 -1.795; H -1.319 -6.304 -2.977; H -1.683 -6.506 -1.265"}}, {"species": "CH3CHCH3", "spin_in_ωB97M-V": "doublet", "in_PBE0-D3(BJ)": {"bond_lengths_Å": {"C–H": [1.08, 1.09, 1.1], "C–C": [1.48]}, "atoms_Å": "C 0.000 0.000 0.000; H 0.983 -0.207 -0.439; H -0.276 -0.847 0.629; H 0.144 0.864 0.668; C -1.012 0.274 -1.046; H -2.031 -0.060 -0.892; C -0.725 1.225 -2.144; H -0.681 2.265 -1.784; H -1.482 1.189 -2.928; H 0.250 1.025 -2.601"}}, {"species": "CH3CH(CH3)NHC(CH3)N", "spin_in_ωB97M-V": "doublet", "in_PBE0-D3(BJ)": {"bond_lengths_Å": {"C–H": [1.09], "C–C": [1.5, 1.52], "C–N": [1.27, 1.37, 1.45], "N–H": [1.01]}, "atoms_Å": "C 0.000 0.000 0.000; H 0.164 -0.359 -1.019; H -0.515 -0.779 0.565; H -0.626 0.888 -0.038; C 1.316 0.325 0.653; N 1.551 1.508 1.035; N 2.178 -0.725 0.827; H 2.023 -1.524 0.234; C 3.545 -0.505 1.268; H 3.475 0.177 2.121; C 4.129 -1.824 1.732; H 5.146 -1.685 2.099; H 3.527 -2.262 2.530; H 4.174 -2.539 0.904; C 4.402 0.152 0.196; H 3.949 1.086 -0.139; H 5.398 0.377 0.583; H 4.515 -0.512 -0.665"}}, {"species": "CH3CH(CH3)NC(CH3)NC(CH3)CH3", "spin_in_ωB97M-V": "singlet", "in_PBE0-D3(BJ)": {"bond_lengths_Å": {"C–H": [1.09, 1.1], "C–C": [1.5, 1.52], "C–N": [1.27, 1.4, 1.45]}, "atoms_Å": "C 0.000 0.000 0.000; H -0.462 -0.066 0.983; H -0.672 0.521 -0.686; H 0.125 -1.014 -0.391; C 1.332 0.688 0.047; C 1.997 0.927 -1.270; H 2.965 1.402 -1.125; H 1.371 1.562 -1.902; H 2.130 -0.016 -1.807; N 1.916 1.063 1.107; C 1.371 0.880 2.382; C 0.721 2.107 2.937; H 0.397 1.919 3.958; H 1.419 2.946 2.915; H -0.139 2.391 2.324; N 1.479 -0.162 3.097; C 2.135 -1.350 2.590; H 2.365 -1.271 1.519; C 3.445 -1.533 3.341; H 3.255 -1.600 4.414; H 4.113 -0.688 3.166; H 3.951 -2.445 3.018; C 1.211 -2.539 2.799; H 0.273 -2.408 2.255; H 0.971 -2.644 3.859; H 1.683 -3.461 2.454"}}, {"species": "H2", "spin_in_ωB97M-V": "singlet", "in_PBE0-D3(BJ)": {"bond_lengths_Å": {"H–H": [0.74]}, "atoms_Å": "H 0.000 0.000 0.000; H -0.017 0.678 -0.309"}}, {"species": "CH3CHCH2", "spin_in_ωB97M-V": "singlet", "in_PBE0-D3(BJ)": {"bond_lengths_Å": {"C–H": [1.08, 1.09], "C–C": [1.32, 1.49]}, "atoms_Å": "C 0.000 0.000 0.000; H 0.525 0.502 0.806; H -0.525 0.626 -0.711; C 0.003 -1.321 -0.107; H -0.538 -1.779 -0.932; C 0.697 -2.253 0.824; H 1.432 -2.864 0.292; H 1.212 -1.713 1.619; H -0.012 -2.948 1.284"}}, {"species": "CH3CH(CH3)NHC(CH3)NH", "spin_in_ωB97M-V": "singlet", "in_PBE0-D3(BJ)": {"bond_lengths_Å": {"C–H": [1.09], "C–C": [1.5, 1.52], "C–N": [1.28, 1.36, 1.45], "N–H": [1.0, 1.01]}, "atoms_Å": "C 0.000 0.000 0.000; H -0.590 0.490 -0.779; H -0.694 -0.507 0.674; H 0.636 -0.747 -0.471; C 0.831 1.009 0.746; N 2.109 1.047 0.779; H 2.495 0.274 0.250; N 0.099 1.924 1.436; H -0.890 1.956 1.265; C 0.697 3.048 2.127; H 1.599 2.658 2.605; C 1.109 4.151 1.163; H 1.788 3.753 0.410; H 1.620 4.957 1.695; H 0.233 4.574 0.664; C -0.266 3.548 3.187; H -0.516 2.759 3.897; H -1.194 3.908 2.731; H 0.171 4.382 3.737"}}], "relaxed_again_in_plane_waves": {"method": "From the same search, relaxed in rev-vdW-DF2 with the spin held, and with vibrations by finite differences. Its entropy is harmonic, at 1 bar, with softer modes raised to 50 cm⁻¹.", "species": [{"species": "HiPr-amd", "in_rev-vdW-DF2": {"spin": "singlet", "entropy_at_298_K_J_per_mol_K": 477, "wavenumbers_cm⁻¹_(imaginary_as_negative)": "28 55 76 108 116 142 224 226 227 253 264 303 319 347 401 413 445 466 512 572 603 779 834 872 898 902 921 923 937 998 1009 1012 1104 1115 1126 1148 1158 1168 1251 1296 1300 1327 1336 1339 1343 1357 1359 1366 1427 1428 1430 1435 1438 1441 1442 1447 1457 1460 1480 1638 2855 2930 2934 2934 2939 2956 2960 2996 3004 3005 3005 3011 3013 3018 3025 3029 3032 3509"}}]}, "run_times": ["search over shapes, conformers and spins, with the learned potential OrbMol-v2, 2 runs (26 to 28 atoms): 93 to 94 s each on 16 vCPUs (AMD EPYC, Intel Xeon).", "rev-vdW-DF2 relaxations and vibrations in plane waves, in our DFT code (28 atoms): 1,431 s on 16 vCPUs (AMD EPYC).", "single points in four functionals in plane waves, in our DFT code, 5 runs (26 to 28 atoms): 62 to 157 s each on 16 vCPUs (AMD EPYC).", "PBE0-D3(BJ) relaxations and vibrations, in our DFT code (28 atoms): 67 s on 16 vCPUs (AMD EPYC).", "single points in four functionals, with PBE0's charges and bond orders, in our DFT code, 3 runs (28 atoms): 74 to 133 s each on 16 vCPUs (AMD EPYC).", "survey of the ways to fall apart, with the learned potential OrbMol-v2 (28 atoms): 65 s on 16 vCPUs (AMD EPYC).", "CCSD(T) in a triple-zeta basis, and MP2 in a quadruple-zeta one, in our DFT code, 2 runs (28 atoms): 26 to 30 s each on one H200.", "search over shapes, conformers and spins, with the learned potential OrbMol-v2, 7 runs (2 to 24 atoms): 13 to 115 s each on 4 vCPUs (AMD EPYC, Intel Xeon).", "PBE0-D3(BJ) relaxations and vibrations, in our DFT code, 4 runs (2 to 10 atoms): 4 to 48 s each on 4 vCPUs (AMD EPYC).", "single points in four functionals, with PBE0's charges and bond orders, in our DFT code, 4 runs (2 to 10 atoms): 6 to 55 s each on 4 vCPUs (AMD EPYC).", "CCSD(T) in a triple-zeta basis, and MP2 in a quadruple-zeta one, in our DFT code, 2 runs (2 to 4 atoms): 3 to 4 s each on 4 vCPUs (AMD EPYC).", "single points in four functionals in plane waves, in our DFT code, 7 runs (2 to 24 atoms): 44 to 233 s each on 8 vCPUs (AMD EPYC).", "PBE0-D3(BJ) relaxations and vibrations, in our DFT code, 4 runs (18 to 26 atoms): 71 to 190 s each on 8 vCPUs (AMD EPYC).", "single points in four functionals, with PBE0's charges and bond orders, in our DFT code, 4 runs (18 to 26 atoms): 88 to 121 s each on 8 vCPUs (AMD EPYC).", "CCSD(T) in a triple-zeta basis, and MP2 in a quadruple-zeta one, in our DFT code, 2 runs (24 to 28 atoms): 32 to 55 s each on one H100.", "CCSD(T) in a triple-zeta basis, and MP2 in a quadruple-zeta one, in our DFT code, 2 runs (9 to 10 atoms): 7 to 39 s each on 8 vCPUs (AMD EPYC).", "CCSD(T) in a triple-zeta basis, and MP2 in a quadruple-zeta one, in our DFT code, 2 runs (18 to 19 atoms): 197 to 914 s each on 16 vCPUs (AMD EPYC).", "search for a saddle point, with the learned potential OrbMol-v2, 4 runs (28 atoms): 332 to 963 s each on 16 vCPUs (AMD EPYC, Intel Xeon).", "CCSD(T) in a triple-zeta basis, and MP2 in a quadruple-zeta one, in our DFT code (26 atoms): 443 s on 32 vCPUs (AMD EPYC).", "single points in four functionals in plane waves, in our DFT code, in which at least one calculation stopped for want of memory (26 atoms): 66 s on 8 vCPUs (AMD EPYC).", "PBE0-D3(BJ) saddle search and vibrations, in our DFT code, 2 runs (28 atoms): 88 to 118 s each on 16 vCPUs (AMD EPYC)."]}